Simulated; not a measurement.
{"series": "recombinative desorption, as the cover of the other sites changes (reaction: H* + H* → H₂(g); crystal: Si₀.₇₅Ge₀.₂₅; face: (001)-2×1; strain: that of growth on Si; at the two atoms of one dimer (Si–H and Ge–H))", "what_changes": "the cover of the other sites", "about": "These values are gathered from the members' own records, and the series may have further members that aren't given here. A pair of members is compared in the methods that have both. The methods disagree on it if two put it in opposite orders, each by more than any stated margin, and it's otherwise too close to tell if one is within that margin. Signs are counted likewise. A percentage is null where the mean size is within the margin. Agreement between methods doesn't show that they're right.", "quantities": [{"quantity": "the barrier from the lowest earlier minimum on the surface to the saddle, in eV", "methods_and_checks": [{"for": ["H"], "about": "Plane-wave PAW DFT on slabs in the DFT code, with no zero-point terms. A learned potential proposed the structures, r²SCAN+rVV10 converged them, and any other method is a single point on those. This sort of step missed our check against measurements. Against 6 measured barriers to the desorption of H₂ from Si, Ge and diamond, and of HCl and HBr from Ge, with zero-point terms added and the lowest of our mechanisms for each, r²SCAN+rVV10 was off by 0.33 eV on average (15% of their mean size), and too high in 4. On the same structures the error was 0.34 eV (15%) in HSE06-D3(BJ), 0.43 eV (19%) in rev-vdW-DF2, 0.49 eV (21%) in RPBE. Of 8 differences over 0.3 eV between those cases, r²SCAN+rVV10 had the right sign in 8, and was off by 0.63 eV (39%) on average. Most of the references rest on desorption peaks with an assumed prefactor, and are uncertain by about 15%. The largest misses, on diamond, are each for one mechanism. RPBE has no dispersion term, so can put a state that dispersion binds, as it does a large adsorbed molecule, far too high. The methods' agreement is therefore also counted without it. A value “on a cluster” is a hybrid's on the slab, corrected to the named method on a cluster that is cut from it, and so isn't independent of that hybrid's."}, {"for": ["none"], "about": "Plane-wave PAW DFT on slabs in the DFT code, with no zero-point terms. A learned potential proposed the structures, r²SCAN+rVV10 converged them, and any other method is a single point on those. This sort of step missed our check against measurements. Against 6 measured barriers to the desorption of H₂ from Si, Ge and diamond, and of HCl and HBr from Ge, with zero-point terms added and the lowest of our mechanisms for each, r²SCAN+rVV10 was off by 0.33 eV on average (15% of their mean size), and too high in 4. On the same structures the error was 0.34 eV (15%) in HSE06-D3(BJ), 0.43 eV (19%) in rev-vdW-DF2, 0.49 eV (21%) in RPBE. Of 8 differences over 0.3 eV between those cases, r²SCAN+rVV10 had the right sign in 8, and was off by 0.63 eV (39%) on average. Most of the references rest on desorption peaks with an assumed prefactor, and are uncertain by about 15%. The largest misses, on diamond, are each for one mechanism. RPBE has no dispersion term, so can put a state that dispersion binds, as it does a large adsorbed molecule, far too high. The methods' agreement is therefore also counted without it."}], "members": [{"member": "H", "note": "Its own record lists a doubt.", "r²SCAN+rVV10": 2.27, "CCSD(T) on a cluster": 2.53, "HSE06-D3(BJ)": 2.27, "rev-vdW-DF2": 2.05, "RPBE": 2.07, "ωB97M-V": 2.53}, {"member": "none", "note": "Its own record lists a doubt.", "r²SCAN+rVV10": 2.02, "HSE06-D3(BJ)": 2.01, "rev-vdW-DF2": 1.8, "RPBE": 1.81}], "agreement": {"margin": 0.03, "all methods but CCSD(T) on a cluster and RPBE": {"on_each_member's_sign": {"agree": 2, "disagree": 0}, "on_each_pair's_order": {"agree": 1, "disagree": 0}}, "all methods": {"on_each_member's_sign": {"agree": 2, "disagree": 0}, "on_each_pair's_order": {"agree": 1, "disagree": 0}}, "HSE06-D3(BJ) against r²SCAN+rVV10": {"on_each_member's_sign": {"agree": 2, "disagree": 0}, "on_each_pair's_order": {"agree": 1, "disagree": 0}, "mean_difference": -0.005, "mean_absolute_difference_as_percent_of_the_mean_size": 0.2, "mean_absolute_difference_in_changes_between_members_as_percent_of_their_mean_size": 4.0}, "rev-vdW-DF2 against r²SCAN+rVV10": {"on_each_member's_sign": {"agree": 2, "disagree": 0}, "on_each_pair's_order": {"agree": 1, "disagree": 0}, "mean_difference": -0.22, "mean_absolute_difference_as_percent_of_the_mean_size": 10.3, "mean_absolute_difference_in_changes_between_members_as_percent_of_their_mean_size": 0.0}, "RPBE against r²SCAN+rVV10": {"on_each_member's_sign": {"agree": 2, "disagree": 0}, "on_each_pair's_order": {"agree": 1, "disagree": 0}, "mean_difference": -0.205, "mean_absolute_difference_as_percent_of_the_mean_size": 9.6, "mean_absolute_difference_in_changes_between_members_as_percent_of_their_mean_size": 4.0}}}, {"quantity": "the largest rise on the whole way from the reactants to the products, any desorption included, in eV", "methods_and_checks": [{"for": ["H"], "about": "Plane-wave PAW DFT on slabs in the DFT code, with no zero-point terms. A learned potential proposed the structures, r²SCAN+rVV10 converged them, and any other method is a single point on those. This sort of step missed our check against measurements. Against 6 measured barriers to the desorption of H₂ from Si, Ge and diamond, and of HCl and HBr from Ge, with zero-point terms added and the lowest of our mechanisms for each, r²SCAN+rVV10 was off by 0.33 eV on average (15% of their mean size), and too high in 4. On the same structures the error was 0.34 eV (15%) in HSE06-D3(BJ), 0.43 eV (19%) in rev-vdW-DF2, 0.49 eV (21%) in RPBE. Of 8 differences over 0.3 eV between those cases, r²SCAN+rVV10 had the right sign in 8, and was off by 0.63 eV (39%) on average. Most of the references rest on desorption peaks with an assumed prefactor, and are uncertain by about 15%. The largest misses, on diamond, are each for one mechanism. RPBE has no dispersion term, so can put a state that dispersion binds, as it does a large adsorbed molecule, far too high. The methods' agreement is therefore also counted without it. A value “on a cluster” is a hybrid's on the slab, corrected to the named method on a cluster that is cut from it, and so isn't independent of that hybrid's."}, {"for": ["none"], "about": "Plane-wave PAW DFT on slabs in the DFT code, with no zero-point terms. A learned potential proposed the structures, r²SCAN+rVV10 converged them, and any other method is a single point on those. This sort of step missed our check against measurements. Against 6 measured barriers to the desorption of H₂ from Si, Ge and diamond, and of HCl and HBr from Ge, with zero-point terms added and the lowest of our mechanisms for each, r²SCAN+rVV10 was off by 0.33 eV on average (15% of their mean size), and too high in 4. On the same structures the error was 0.34 eV (15%) in HSE06-D3(BJ), 0.43 eV (19%) in rev-vdW-DF2, 0.49 eV (21%) in RPBE. Of 8 differences over 0.3 eV between those cases, r²SCAN+rVV10 had the right sign in 8, and was off by 0.63 eV (39%) on average. Most of the references rest on desorption peaks with an assumed prefactor, and are uncertain by about 15%. The largest misses, on diamond, are each for one mechanism. RPBE has no dispersion term, so can put a state that dispersion binds, as it does a large adsorbed molecule, far too high. The methods' agreement is therefore also counted without it."}], "members": [{"member": "H", "note": "Its own record lists a doubt.", "r²SCAN+rVV10": 2.27, "CCSD(T) on a cluster": 2.53, "HSE06-D3(BJ)": 2.27, "rev-vdW-DF2": 2.05, "RPBE": 2.07, "ωB97M-V": 2.53}, {"member": "none", "note": "Its own record lists a doubt.", "r²SCAN+rVV10": 2.02, "HSE06-D3(BJ)": 2.01, "rev-vdW-DF2": 1.8, "RPBE": 1.81}], "agreement": {"margin": 0.03, "all methods but CCSD(T) on a cluster and RPBE": {"on_each_member's_sign": {"agree": 2, "disagree": 0}, "on_each_pair's_order": {"agree": 1, "disagree": 0}}, "all methods": {"on_each_member's_sign": {"agree": 2, "disagree": 0}, "on_each_pair's_order": {"agree": 1, "disagree": 0}}, "HSE06-D3(BJ) against r²SCAN+rVV10": {"on_each_member's_sign": {"agree": 2, "disagree": 0}, "on_each_pair's_order": {"agree": 1, "disagree": 0}, "mean_difference": -0.005, "mean_absolute_difference_as_percent_of_the_mean_size": 0.2, "mean_absolute_difference_in_changes_between_members_as_percent_of_their_mean_size": 4.0}, "rev-vdW-DF2 against r²SCAN+rVV10": {"on_each_member's_sign": {"agree": 2, "disagree": 0}, "on_each_pair's_order": {"agree": 1, "disagree": 0}, "mean_difference": -0.22, "mean_absolute_difference_as_percent_of_the_mean_size": 10.3, "mean_absolute_difference_in_changes_between_members_as_percent_of_their_mean_size": 0.0}, "RPBE against r²SCAN+rVV10": {"on_each_member's_sign": {"agree": 2, "disagree": 0}, "on_each_pair's_order": {"agree": 1, "disagree": 0}, "mean_difference": -0.205, "mean_absolute_difference_as_percent_of_the_mean_size": 9.6, "mean_absolute_difference_in_changes_between_members_as_percent_of_their_mean_size": 4.0}}}, {"quantity": "the reaction energy, in eV", "methods_and_checks": [{"for": ["H"], "about": "Plane-wave PAW DFT on slabs in the DFT code, with no zero-point terms. A learned potential proposed the structures, r²SCAN+rVV10 converged them, and any other method is a single point on those. This sort of step missed our check against measurements. Against 6 measured barriers to the desorption of H₂ from Si, Ge and diamond, and of HCl and HBr from Ge, with zero-point terms added and the lowest of our mechanisms for each, r²SCAN+rVV10 was off by 0.33 eV on average (15% of their mean size), and too high in 4. On the same structures the error was 0.34 eV (15%) in HSE06-D3(BJ), 0.43 eV (19%) in rev-vdW-DF2, 0.49 eV (21%) in RPBE. Of 8 differences over 0.3 eV between those cases, r²SCAN+rVV10 had the right sign in 8, and was off by 0.63 eV (39%) on average. Most of the references rest on desorption peaks with an assumed prefactor, and are uncertain by about 15%. The largest misses, on diamond, are each for one mechanism. RPBE has no dispersion term, so can put a state that dispersion binds, as it does a large adsorbed molecule, far too high. The methods' agreement is therefore also counted without it. A value “on a cluster” is a hybrid's on the slab, corrected to the named method on a cluster that is cut from it, and so isn't independent of that hybrid's."}, {"for": ["none"], "about": "Plane-wave PAW DFT on slabs in the DFT code, with no zero-point terms. A learned potential proposed the structures, r²SCAN+rVV10 converged them, and any other method is a single point on those. This sort of step missed our check against measurements. Against 6 measured barriers to the desorption of H₂ from Si, Ge and diamond, and of HCl and HBr from Ge, with zero-point terms added and the lowest of our mechanisms for each, r²SCAN+rVV10 was off by 0.33 eV on average (15% of their mean size), and too high in 4. On the same structures the error was 0.34 eV (15%) in HSE06-D3(BJ), 0.43 eV (19%) in rev-vdW-DF2, 0.49 eV (21%) in RPBE. Of 8 differences over 0.3 eV between those cases, r²SCAN+rVV10 had the right sign in 8, and was off by 0.63 eV (39%) on average. Most of the references rest on desorption peaks with an assumed prefactor, and are uncertain by about 15%. The largest misses, on diamond, are each for one mechanism. RPBE has no dispersion term, so can put a state that dispersion binds, as it does a large adsorbed molecule, far too high. The methods' agreement is therefore also counted without it."}], "members": [{"member": "H", "note": "Its own record lists a doubt.", "r²SCAN+rVV10": 1.8, "CCSD(T) on a cluster": 1.88, "HSE06-D3(BJ)": 1.79, "rev-vdW-DF2": 1.46, "RPBE": 1.33, "ωB97M-V": 1.96}, {"member": "none", "note": "Its own record lists a doubt.", "r²SCAN+rVV10": 1.59, "HSE06-D3(BJ)": 1.55, "rev-vdW-DF2": 1.25, "RPBE": 1.1}], "agreement": {"margin": 0.03, "all methods but CCSD(T) on a cluster and RPBE": {"on_each_member's_sign": {"agree": 2, "disagree": 0}, "on_each_pair's_order": {"agree": 1, "disagree": 0}}, "all methods": {"on_each_member's_sign": {"agree": 2, "disagree": 0}, "on_each_pair's_order": {"agree": 1, "disagree": 0}}, "HSE06-D3(BJ) against r²SCAN+rVV10": {"on_each_member's_sign": {"agree": 2, "disagree": 0}, "on_each_pair's_order": {"agree": 1, "disagree": 0}, "mean_difference": -0.025, "mean_absolute_difference_as_percent_of_the_mean_size": 1.5, "mean_absolute_difference_in_changes_between_members_as_percent_of_their_mean_size": 14.3}, "rev-vdW-DF2 against r²SCAN+rVV10": {"on_each_member's_sign": {"agree": 2, "disagree": 0}, "on_each_pair's_order": {"agree": 1, "disagree": 0}, "mean_difference": -0.34, "mean_absolute_difference_as_percent_of_the_mean_size": 20.1, "mean_absolute_difference_in_changes_between_members_as_percent_of_their_mean_size": 0.0}, "RPBE against r²SCAN+rVV10": {"on_each_member's_sign": {"agree": 2, "disagree": 0}, "on_each_pair's_order": {"agree": 1, "disagree": 0}, "mean_difference": -0.48, "mean_absolute_difference_as_percent_of_the_mean_size": 28.3, "mean_absolute_difference_in_changes_between_members_as_percent_of_their_mean_size": 9.5}}}]}